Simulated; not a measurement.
{"formula": "In2O3", "crystal": "In2O3", "space_group": "Ia-3", "property": "how much a point defect lowers the lattice thermal conductivity", "of": {"defect": "N on O's site", "site": "48e (0.0954, 0.1402, 0.6321)", "charge": 3, "unpaired_electrons": 2, "guest's_distance_from_that_site_in_r²SCAN_Å": 0.9, "masses_amu": {"N": 14.0, "O": 16.0}, "1e20_per_cm3_as_percent_of_the_atoms": 0.13}, "series": ["Defects on O's site in In2O3, at a charge of +3, as scatterers of heat", "N on O's site in In2O3, at each charge, as a scatterer of heat", "N on O's site in different crystals, at a charge of +3, as a scatterer of heat"], "method": {"programs": "VASP 6.6.1 for the forces, phono3py 4.13 for three-phonon scattering and the Boltzmann equation, FourPhonon 1.3 for four-phonon scattering, and our own scripts for the sum over the three lowest branches, isotope scattering (by Tamura's formula), relaxations, force constants and T-matrix", "steps": ["The defect's spin and starting structure were taken from a separate search of ours in VASP, among several structures. By that search's energies in r²SCAN, set against HSE06's band edges, this is its stable charge for Fermi levels from 0.9 to 1.13 eV above the valence-band top, in a gap of 2.61 eV.", "It was relaxed in r²SCAN in supercells of 80 and 160 sites, and from r²SCAN's structure in HSE06 and in PBEsol in 80, each at that method's own lattice constants, in a uniform background charge, with its spin held. Its distances and stretching constants are given for the large supercell in r²SCAN, and for the small one in the other two. ", "In each of those, force constants were calculated for the guest and its first neighbours, and for any far-moved or spin-bearing atoms and their neighbours, by moves of ±0.02 Å, with symmetry used for equivalent atoms. In r²SCAN's small supercell that was done for the nearest 21 atoms, out to about the second neighbours, and every method takes the outer ones' part from there. In r²SCAN's large supercell it was also done for 2 atoms at the ends of the bonds beyond those that the strain weakens most, and every method takes their part from there. HSE06 and PBEsol take the change from the small supercell to the large one from r²SCAN. Further out, to about 9 Å, the change in the force constants comes from the defect's strain and the pure crystal's third-order constants.", "Each phonon's rate of scattering is the T-matrix's, which holds to all orders for one defect in an endless crystal (after Mingo and others, 2010). It's averaged over the defect's orientations, multiplied by the concentration, and added to the phonon's other rates. A rate that is given for a frequency is a weighted mean over the phonons within about 12% of it, each scaled to it as the fourth power (or within about 20% and as the square, for the pure crystal's). So near a sharp resonance it can be far from the rate at that very frequency. Mass and bonds interfere, so their separate parts don't add up to the whole. A resonance here is a frequency at which one scattering channel's phase shift rises through an odd multiple of π/2, where that channel scatters as strongly as it can. It may be sharp or very broad, and is counted only if the shift goes on by at least 0.1π before it falls back. The shifts are found with the crystal's spectrum smoothed over about 0.2% of its highest frequency, so a resonance that needs a sharper feature of that spectrum, such as a flat band's edge, isn't counted. In 200 tests on coarser grids of frequencies and wavevectors, 96% gave the same result within 3%. In the others the lowest resonance moved by up to 60%, or was found on only one grid.", "The pure crystal was relaxed in each method, at 0 K and with no thermal expansion. HSE06's was relaxed in r²SCAN with the hybrid's change in the forces and stress added, as found in a supercell of 80 atoms.", "Its harmonic force constants come from moving each atom by ±0.02 Å, in r²SCAN in a supercell of 160 atoms. HSE06's and PBEsol's are those, plus the method's own difference from r²SCAN in 80 atoms. Each supercell has one k-point, away from Γ, and a cutoff of 420 eV. The dipoles' long-range part has VASP's Born charges in PBEsol, and the electronic permittivity in r²SCAN from our DFT code. It's multiplied by 1.06 in HSE06 and 0.88 in PBEsol, as fitted to their distant force constants.", "Its third- and fourth-order constants were fitted to the forces in small, randomly shaken supercells, in r²SCAN and in PBEsol. HSE06 has no fit of its own. It takes r²SCAN's, with the third order multiplied by 1.03, the ratio of the two methods' cubic forces in one shaken supercell.", "The conductivity is the lattice's alone, with three-phonon, four-phonon and natural isotope scattering, and is a mean over directions unless one is named. Relaxation times were summed over a mesh of 343 wavevectors, except in the three lowest branches, which our own script summed over 6,000 distinct ones that crowd towards Γ. There the three- and four-phonon rates are interpolated, with the three-phonon ones near Γ calculated on meshes two and four times as fine. For longer waves than were calculated, both are taken to fall as the square of the frequency. What the full solution of the Boltzmann equation adds to the relaxation times' result was taken from a mesh of 125 wavevectors, and the tunnelling between branches was added."], "known_error": "This method missed our pass mark against measurements at 300 K. For 11 impurities that give few free carriers, r²SCAN's added thermal resistivity is typically off by a factor of 1.6, either way, where the mark was 1.5. The worst three are off by 2.5 to 3, and the conductivity itself typically by 22%. Of 21 pairs of their samples that differ clearly, 15 are in the right order. A twelfth impurity gave no result. No oxide is in that check. It's much worse for dopants that give free carriers. For five in Si, 3C-SiC and GaN, the measured added resistivity is typically four times r²SCAN's, and can be far more, probably because the carriers' own scattering is left out. So these values aren't those of a crystal with that many free carriers. The change in the force constants is cut off beyond the nearest atoms, in every method alike. Against r²SCAN's own forces for a frozen sound wave, on ten dopants, that put the bonds' part of the scattering off by about 10% in the middle of the acoustic band, and by a typical factor of 1.5 (2.7 at worst) at the lowest frequencies tested, either way. Against published calculations of 12 defects, r²SCAN's added resistivity is within 40% for nine. For three shallow dopants it's about two to four times smaller than theirs, which we haven't explained."}, "results": {"r²SCAN": {"mean_conductivity_at_300_K_without_free_carriers_W_per_m_K": {"pure": 12.9, "1e17 per cm³": 12.9, "1e18 per cm³": 12.7, "1e19 per cm³": 11.7, "1e20 per cm³": 7.85, "1e21 per cm³": 3.49}, "defects_per_cm3_that_lower_it_by": {"a tenth": 1.1e+19, "half": 1.9e+20}, "with_1e20_defects_per_cm3": {"fall_at_300_K_percent": 39, "added_thermal_resistivity_at_300_K_m_K_per_kW": 50, "conductivity_at_300_K_with_part_of_the_scattering_W_per_m_K": {"the change of mass alone": 12.9, "the change of the bonds alone": 7.83}, "other_conductivities_W_per_m_K": {"at 200 K": {"pure": 22.4, "with_defects": 10.7}, "at 400 K": {"pure": 9.29, "with_defects": 6.39}, "at 600 K": {"pure": 6.12, "with_defects": 4.77}, "with boundaries that limit free paths to 20 nm, at 300 K": {"pure": 3.85, "with_defects": 3.1}, "with boundaries that limit free paths to 100 nm, at 300 K": {"pure": 6.41, "with_defects": 4.35}, "with boundaries that limit free paths to 1000 nm, at 300 K": {"pure": 10.1, "with_defects": 6.01}}, "below_which_half_of_the_heat_is_carried_by_relaxation_times_at_300_K": {"frequency_THz": {"pure": 1.6}, "free_path_nm": {"pure": 140}}, "mean_scattering_rates_of_phonons_at_300_K_per_ns": {"0.5 THz": {"by_the_defects": 0.64, "by_their_mass_alone": 4.6e-06, "by_their_bonds_alone": 0.64, "in_the_pure_crystal": 4.0}, "1 THz": {"by_the_defects": 18, "by_their_mass_alone": 7e-05, "by_their_bonds_alone": 18, "in_the_pure_crystal": 14}, "1.5 THz": {"by_the_defects": 130, "by_their_mass_alone": 0.00034, "by_their_bonds_alone": 140, "in_the_pure_crystal": 30}, "2 THz": {"by_the_defects": 80, "by_their_mass_alone": 0.001, "by_their_bonds_alone": 78, "in_the_pure_crystal": 52}, "3 THz": {"by_the_defects": 110, "by_their_mass_alone": 0.0037, "by_their_bonds_alone": 110, "in_the_pure_crystal": 110}, "4 THz": {"by_the_defects": 100, "by_their_mass_alone": 0.0046, "by_their_bonds_alone": 100, "in_the_pure_crystal": 190}}}, "lowest_resonance": {"frequency_THz": 1.7}, "the_guest's_neighbours": [{"to": "1 O", "distance_Å": 1.28, "stretching_constant_eV_per_Å2": 50.5}, {"to": "1 In", "distance_Å": 2.32, "stretching_constant_eV_per_Å2": 3.8}, {"to": "1 In", "distance_Å": 2.56, "stretching_constant_eV_per_Å2": 0.6}, {"to": "1 In", "distance_Å": 2.6, "stretching_constant_eV_per_Å2": 0.5}, {"to": "1 In", "distance_Å": 3.26, "stretching_constant_eV_per_Å2": 0.1}], "O's_neighbours_in_the_pure_crystal": [{"to": "1 In", "distance_Å": 2.14, "stretching_constant_eV_per_Å2": 6.1}, {"to": "1 In", "distance_Å": 2.19, "stretching_constant_eV_per_Å2": 4.3}, {"to": "1 In", "distance_Å": 2.21, "stretching_constant_eV_per_Å2": 3.6}, {"to": "1 In", "distance_Å": 2.23, "stretching_constant_eV_per_Å2": 3.3}], "principal_stiffnesses_against_moving_that_atom_alone_eV_per_Å2": {"N": [2.5, 5.5, 51.4], "O in the pure crystal": [8.9, 9.8, 16.5]}}, "HSE06": {"mean_conductivity_at_300_K_without_free_carriers_W_per_m_K": {"pure": 12.3, "1e17 per cm³": 12.3, "1e18 per cm³": 12.2, "1e19 per cm³": 11.3, "1e20 per cm³": 7.75, "1e21 per cm³": 3.53}, "defects_per_cm3_that_lower_it_by": {"a tenth": 1.3e+19, "half": 2.2e+20}, "with_1e20_defects_per_cm3": {"fall_at_300_K_percent": 37, "added_thermal_resistivity_at_300_K_m_K_per_kW": 48, "conductivity_at_300_K_with_part_of_the_scattering_W_per_m_K": {"the change of mass alone": 12.3, "the change of the bonds alone": 7.75}, "other_conductivities_W_per_m_K": {"at 200 K": {"pure": 21.1, "with_defects": 10.6}, "at 400 K": {"pure": 8.93, "with_defects": 6.3}, "at 600 K": {"pure": 5.99, "with_defects": 4.74}, "with boundaries that limit free paths to 20 nm, at 300 K": {"pure": 3.85, "with_defects": 3.13}, "with boundaries that limit free paths to 100 nm, at 300 K": {"pure": 6.29, "with_defects": 4.36}, "with boundaries that limit free paths to 1000 nm, at 300 K": {"pure": 9.77, "with_defects": 5.99}}, "below_which_half_of_the_heat_is_carried_by_relaxation_times_at_300_K": {"frequency_THz": {"pure": 1.6}, "free_path_nm": {"pure": 130}}, "mean_scattering_rates_of_phonons_at_300_K_per_ns": {"0.5 THz": {"by_the_defects": 0.56, "by_their_mass_alone": 4.3e-06, "by_their_bonds_alone": 0.57, "in_the_pure_crystal": 4.2}, "1 THz": {"by_the_defects": 16, "by_their_mass_alone": 6.5e-05, "by_their_bonds_alone": 16, "in_the_pure_crystal": 14}, "1.5 THz": {"by_the_defects": 140, "by_their_mass_alone": 0.00032, "by_their_bonds_alone": 140, "in_the_pure_crystal": 32}, "2 THz": {"by_the_defects": 81, "by_their_mass_alone": 0.00095, "by_their_bonds_alone": 78, "in_the_pure_crystal": 55}, "3 THz": {"by_the_defects": 110, "by_their_mass_alone": 0.0036, "by_their_bonds_alone": 100, "in_the_pure_crystal": 120}, "4 THz": {"by_the_defects": 110, "by_their_mass_alone": 0.0043, "by_their_bonds_alone": 110, "in_the_pure_crystal": 210}}}, "lowest_resonance": {"frequency_THz": 1.6}, "the_guest's_neighbours": [{"to": "1 O", "distance_Å": 1.26, "stretching_constant_eV_per_Å2": 59.7}, {"to": "1 In", "distance_Å": 2.31, "stretching_constant_eV_per_Å2": 3.7}, {"to": "1 In", "distance_Å": 2.58, "stretching_constant_eV_per_Å2": 0.7}, {"to": "1 In", "distance_Å": 2.63, "stretching_constant_eV_per_Å2": 0.6}, {"to": "1 In", "distance_Å": 3.26, "stretching_constant_eV_per_Å2": 0.2}], "O's_neighbours_in_the_pure_crystal": [{"to": "1 In", "distance_Å": 2.13, "stretching_constant_eV_per_Å2": 5.9}, {"to": "1 In", "distance_Å": 2.18, "stretching_constant_eV_per_Å2": 4.2}, {"to": "1 In", "distance_Å": 2.21, "stretching_constant_eV_per_Å2": 3.4}, {"to": "1 In", "distance_Å": 2.22, "stretching_constant_eV_per_Å2": 3.3}], "principal_stiffnesses_against_moving_that_atom_alone_eV_per_Å2": {"N": [2.4, 5.5, 60.6], "O in the pure crystal": [9.1, 10.1, 16.7]}}, "PBEsol": {"mean_conductivity_at_300_K_without_free_carriers_W_per_m_K": {"pure": 12.2, "1e17 per cm³": 12.2, "1e18 per cm³": 12.0, "1e19 per cm³": 10.8, "1e20 per cm³": 6.96, "1e21 per cm³": 2.96}, "defects_per_cm3_that_lower_it_by": {"a tenth": 8.3e+18, "half": 1.5e+20}, "with_1e20_defects_per_cm3": {"fall_at_300_K_percent": 43, "added_thermal_resistivity_at_300_K_m_K_per_kW": 62, "conductivity_at_300_K_with_part_of_the_scattering_W_per_m_K": {"the change of mass alone": 12.2, "the change of the bonds alone": 6.96}, "other_conductivities_W_per_m_K": {"at 200 K": {"pure": 21.1, "with_defects": 9.29}, "at 400 K": {"pure": 8.81, "with_defects": 5.72}, "at 600 K": {"pure": 5.85, "with_defects": 4.35}, "with boundaries that limit free paths to 20 nm, at 300 K": {"pure": 3.67, "with_defects": 2.95}, "with boundaries that limit free paths to 100 nm, at 300 K": {"pure": 6.1, "with_defects": 4.07}, "with boundaries that limit free paths to 1000 nm, at 300 K": {"pure": 9.62, "with_defects": 5.4}}, "below_which_half_of_the_heat_is_carried_by_relaxation_times_at_300_K": {"frequency_THz": {"pure": 1.5}, "free_path_nm": {"pure": 130}}, "mean_scattering_rates_of_phonons_at_300_K_per_ns": {"0.5 THz": {"by_the_defects": 1.4, "by_their_mass_alone": 5e-06, "by_their_bonds_alone": 1.4, "in_the_pure_crystal": 4.2}, "1 THz": {"by_the_defects": 61, "by_their_mass_alone": 7.6e-05, "by_their_bonds_alone": 65, "in_the_pure_crystal": 14}, "1.5 THz": {"by_the_defects": 140, "by_their_mass_alone": 0.00037, "by_their_bonds_alone": 130, "in_the_pure_crystal": 31}, "2 THz": {"by_the_defects": 58, "by_their_mass_alone": 0.0012, "by_their_bonds_alone": 56, "in_the_pure_crystal": 56}, "3 THz": {"by_the_defects": 100, "by_their_mass_alone": 0.0037, "by_their_bonds_alone": 100, "in_the_pure_crystal": 120}, "4 THz": {"by_the_defects": 99, "by_their_mass_alone": 0.0046, "by_their_bonds_alone": 100, "in_the_pure_crystal": 190}}}, "lowest_resonance": {"frequency_THz": 1.4}, "the_guest's_neighbours": [{"to": "1 O", "distance_Å": 1.28, "stretching_constant_eV_per_Å2": 48.2}, {"to": "1 In", "distance_Å": 2.27, "stretching_constant_eV_per_Å2": 4.2}, {"to": "1 In", "distance_Å": 2.55, "stretching_constant_eV_per_Å2": 0.2}, {"to": "1 In", "distance_Å": 2.59, "stretching_constant_eV_per_Å2": 0.1}, {"to": "1 In", "distance_Å": 3.26, "stretching_constant_eV_per_Å2": 0.0}], "O's_neighbours_in_the_pure_crystal": [{"to": "1 In", "distance_Å": 2.14, "stretching_constant_eV_per_Å2": 5.8}, {"to": "1 In", "distance_Å": 2.19, "stretching_constant_eV_per_Å2": 4.2}, {"to": "1 In", "distance_Å": 2.21, "stretching_constant_eV_per_Å2": 3.5}, {"to": "1 In", "distance_Å": 2.23, "stretching_constant_eV_per_Å2": 3.3}], "principal_stiffnesses_against_moving_that_atom_alone_eV_per_Å2": {"N": [2.6, 6.0, 48.4], "O in the pure crystal": [8.4, 9.3, 15.6]}}}, "agreement": "At 300 K, 1e20 of these defects per cm³ lower the mean conductivity by 39% in r²SCAN, 37% in HSE06 and 43% in PBEsol. So the methods roughly agree on the added resistivity, whose largest value is 1.29 times the smallest. Beside that of the O that it replaces, the guest's mean stiffness is 69% higher in r²SCAN, 90% higher in HSE06 and 71% higher in PBEsol. In every method the change of the bonds alone scatters more than that of mass. The lowest resonance is at 1.7 THz in r²SCAN, 1.6 THz in HSE06 and 1.4 THz in PBEsol.", "structure": {"host": {"cell_in_Å": {"r²SCAN": {"a": 10.176}, "HSE06": {"a": 10.151}, "PBEsol": {"a": 10.17}}, "sites_in_r²SCAN": [["In", "8a", 0.0, 0.0, 0.0], ["In", "24d", 0.2838, 0.0, 0.25], ["O", "48e", 0.0954, 0.1402, 0.6321]], "starting_structure": "a measured one from the Crystallography Open Database"}, "the_guest's_place_in_r²SCAN_as_fractions_of_the_cell": [0.04, 0.206, 0.61], "nearby_atoms_in_r²SCAN_in_Å_from_the_guest_with_x_along_a_and_y_in_the_plane_of_a_and_b": [["N", 0.0, 0.0, 0.0], ["O", -0.87, 0.94, -0.02], ["In", -0.4, 0.44, 2.24], ["In", -0.45, -2.2, -1.24], ["In", 2.26, 0.21, -1.27], ["O", 0.95, -1.1, -2.45], ["O", 1.02, 1.69, -2.14], ["O", -1.84, -0.79, -2.14], ["O", 1.1, -0.81, 2.94], ["In", 1.88, -2.21, 1.48], ["O", -1.74, -1.16, 2.58], ["O", 3.15, -1.06, 0.27], ["In", -0.37, 3.11, -1.25], ["In", -0.41, 0.45, -3.36], ["O", 0.92, 2.04, 2.58], ["In", -3.09, 0.69, -1.28], ["O", 1.0, -3.32, -0.14], ["O", -1.74, -3.03, 0.29], ["O", -1.77, 1.99, -2.45]]}, "notes": {"on all the methods": ["These values are for this defect alone, spread at random, with no clusters or precipitates. The higher concentrations may be far more than the crystal can dissolve.", "A charged defect comes with free carriers or with other defects that balance its charge, and their own scattering is left out, as is any heat that carriers conduct. For a shallow dopant, the free carriers can scatter more than the dopant does.", "The charge's pull on the ions is included only within the supercell. In 16 tests in r²SCAN, carrying it on to 11 Å by Coulomb's law typically raised the added resistivity by about 10% (from −4 to +21%), so it's probably a little low here, unless other charges screen that pull. The rates at the lowest frequencies typically rose by half, and at most nearly threefold, while some others fell. In 56 more tests it moved the lowest resonance by over 10% in about a tenth, and at most by a factor of two.", "Scattering by the defect's spin, or by its hopping between equivalent distortions, is left out.", "In r²SCAN the guest has moved 0.9 Å off the site of the O that it replaces, so it isn't a plain substitution.", "Spin–orbit coupling is left out.", "In r²SCAN, the added resistivity at 1e20 per cm³ changes by 3.5% without the finest mesh of wavevectors, by relaxation times, and by 0.62% if the second neighbours' own force constants come from the strain alone.", "The pure crystal's own force constants and scattering rates were calculated once beforehand, in 3,267 core-hours, which the runs below leave out.", "VASP prints its BRMIX warning once in a charged cell's first, rough run, since that starts from neutral atoms' density. That one is harmless."], "on r²SCAN": ["The guest is held so loosely that it would move by 0.19 Å (root mean square) along its softest direction at 300 K, against 0.07 Å in the pure crystal. Harmonic force constants describe that poorly, so these values are rough."], "on HSE06": ["An atom beside the defect is held so loosely that it would move by 0.20 Å (root mean square) along its softest direction at 300 K, against 0.07 Å in the pure crystal. Harmonic force constants describe that poorly, so these values are rough."], "on PBEsol": ["The guest is held so loosely that it would move by 0.22 Å (root mean square) along its softest direction at 300 K, against 0.08 Å in the pure crystal. Harmonic force constants describe that poorly, so these values are rough."]}, "run_times": ["r²SCAN relaxation in VASP, 3 runs (80 to 160 atoms): 1,195 to 4,561 s each on 32 vCPUs (AMD EPYC, Intel Xeon).", "r²SCAN force constants in VASP, 26 runs (80 to 160 atoms): 641 to 10,000 s each on 32 vCPUs (AMD EPYC, Intel Xeon).", "the change in the force constants, and the supercell's stability, 5 runs: 2 to 3 s each on 4 vCPUs (AMD EPYC, Intel Xeon).", "the T-matrix, and the Boltzmann equation in phono3py, 3 runs: 302 to 332 s each on 16 vCPUs (AMD EPYC, Intel Xeon).", "the scattering's phase shifts, for any resonances, 3 runs: 104 to 122 s each on 16 vCPUs (AMD EPYC).", "HSE06 relaxation in VASP, 2 runs (80 atoms): 883 to 1,651 s each on 32 vCPUs (AMD EPYC, Intel Xeon).", "HSE06 single point, with the orbitals' phases, in VASP (80 atoms): 727 s on 32 vCPUs (Intel Xeon).", "HSE06 force constants in VASP, 13 runs (80 atoms): 3,145 to 4,801 s each on 32 vCPUs (AMD EPYC, Intel Xeon).", "PBEsol relaxation in VASP (80 atoms): 754 s on 16 vCPUs (AMD EPYC).", "PBEsol force constants in VASP, 5 runs (80 atoms): 909 to 2,064 s each on 16 vCPUs (AMD EPYC, Intel Xeon)."]}